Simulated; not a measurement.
{"material": "amorphous Si₇₇B₂₃ oxynitride with 50% N", "family": "silicate glasses and oxynitrides", "design": {"base": "Si", "second": "B", "second_percent": 23, "third": null, "third_percent": 0, "fourth": null, "fourth_percent": 0, "nitrogen": 50}, "nominal_atomic_percent": {"B": 9.17, "N": 30.06, "O": 30.06, "Si": 30.7}, "method": "One cell of this glass, which learned potentials quenched from the melt and DFT then relaxed. One cell's values scatter about the glass's. Springs kept the hot anions from pairing. So fast a quench leaves more disorder than a real glass has, and the composition may really crystallise or unmix. VASP then calculated the cells in r²SCAN+rVV10 at one k-point, without spin. A learned potential proposes how the ions follow a strain or a field, and directions in which it slides are pinned. That can leave one cell's modulus a fifth too high. The moduli are Voigt's averages, an upper bound. Neighbours are counted within 1.32 times the cation's usual distance to its three nearest anions, and their means are over the cations. The mean bond length averages each kind of bond's median. The formation energy is from the elements' crystals and molecules, with no correction. The electrons' responses are plain r²SCAN's. The spectrum is of independent electrons on a finer mesh, with the empty bands raised by HSE06's shift. Tauc's line is fitted where α is 30,000 to 200,000 per cm, and no gap is given where it ends well below the cells' lowest transitions. The index is at 633 nm, from ε∞ in a finite field, with that spectrum's dispersion.", "check_against_measurements": {"summary": "Against measurements on dense films and bulk glasses of oxides and oxynitrides, this method's mean error, and its root-mean-square error in a change, were: density 1% low and 5% (45 cases); Young's modulus 18% low and 21% (29 cases); index 1% high and 3% (34 cases); dielectric constant κ 3% low and 37% (76 cases); Tauc gap 13% low and 23% (31 cases, and 1 with no value). Over amorphous materials of all sorts, they were 1% high and 2% for 50 bond lengths, and 1% high and 13% for 53 coordination numbers. No formation energy or thermal conductivity was compared.", "properties": {"density": {"bar": "met", "least_change_taken_as_resolved": "12%"}, "Young's modulus": {"bar": "missed, with an error in a change of 21% (23% among films), against a bar of 11% and 64% for predicting no change", "least_change_taken_as_resolved": "26%"}, "refractive index": {"bar": "missed, with an error in a change of 4.1% among films, against a bar of 3.5% and 19% for predicting no change", "least_change_taken_as_resolved": "7%"}, "dielectric constant κ": {"bar": "missed, with an error in a change of 37% (45% among films), against a bar of 15% and 90% for predicting no change", "least_change_taken_as_resolved": "57%"}, "Tauc gap": {"bar": "missed, with an error in a change of 23%, against a bar of 9% and 39% for predicting no change", "least_change_taken_as_resolved": "26%"}, "mean bond length": {"bar": "missed, with an error in a change of 2.7% among films, against a bar of 2% and 22% for predicting no change", "least_change_taken_as_resolved": "4%"}, "mean coordination number": {"bar": "missed, with an error in a change of 13% (15% among films), against a bar of 10% and 69% for predicting no change", "least_change_taken_as_resolved": "17%"}}}, "caution": "Some of these results are doubtful; see the notes after them.", "atoms_in_the_cell": {"B": 10, "N": 30, "O": 30, "Si": 30}, "density_g_per_cm3": 2.362, "youngs_modulus_gpa": 114.506, "mean_coordination": 3.7, "mean_bond_length_angstrom": 1.637, "formation_energy_ev_per_atom": -1.83, "static_dielectric_constant": 5.025, "refractive_index": 1.684, "tauc_gap_ev": 5.379, "bulk_modulus_gpa": 78.863, "shear_modulus_gpa": 45.511, "electronic_dielectric_constant": 2.779, "hse06_gap_between_levels_at_gamma_ev": 5.003, "failures": [], "structure_from_the_learned_potential": {"cubic_cell_side_angstrom": 10.932, "positions_angstrom": {"B": [[6.934, 5.586, 9.46], [3.794, 8.303, 0.955], [2.285, 10.246, 0.472], [0.664, 4.77, 8.851], [1.262, 10.069, 4.674], [6.296, 3.828, 5.478], [2.772, 0.857, 9.461], [3.602, 5.4, 3.669], [7.094, 8.66, 1.895], [5.484, 10.629, 1.865]], "N": [[5.025, 3.114, 5.142], [5.569, 8.732, 9.482], [0.343, 5.682, 9.679], [2.779, 4.266, 3.996], [3.316, 9.335, 0.066], [9.456, 1.91, 4.898], [6.725, 7.254, 2.253], [9.395, 6.201, 1.527], [5.663, 5.916, 8.894], [4.49, 7.061, 0.499], [2.493, 9.834, 4.441], [5.795, 0.412, 0.692], [6.565, 4.711, 6.606], [4.171, 0.439, 9.407], [7.227, 3.352, 4.491], [5.183, 9.426, 4.84], [0.644, 5.37, 5.633], [10.113, 0.57, 2.571], [1.832, 0.315, 10.428], [4.874, 7.254, 6.489], [3.765, 5.051, 6.573], [3.598, 9.373, 7.705], [10.835, 10.208, 4.846], [9.61, 3.344, 2.515], [8.42, 9.971, 4.411], [3.942, 8.273, 2.426], [10.472, 8.622, 2.71], [9.259, 5.015, 4.279], [6.503, 9.795, 2.481], [0.57, 5.791, 2.789]], "O": [[6.042, 2.483, 10.442], [7.071, 6.389, 10.646], [0.045, 1.678, 7.017], [10.408, 10.204, 0.375], [9.796, 7.522, 5.129], [1.611, 10.15, 1.683], [2.268, 1.692, 8.519], [8.051, 1.828, 1.165], [1.958, 7.811, 9.126], [5.767, 2.585, 2.351], [2.39, 2.641, 6.12], [10.353, 8.245, 9.483], [0.979, 3.822, 8.063], [4.336, 10.844, 2.609], [10.525, 1.878, 0.209], [8.717, 9.393, 7.974], [4.685, 5.568, 2.922], [6.905, 0.367, 9.076], [2.107, 7.512, 6.506], [10.368, 0.123, 9.017], [8.076, 8.559, 0.919], [0.65, 9.394, 7.516], [8.874, 3.261, 7.172], [2.956, 6.535, 4.338], [8.345, 0.738, 6.994], [6.351, 9.789, 7.006], [9.125, 5.817, 6.882], [6.446, 0.815, 4.269], [0.832, 7.543, 0.621], [7.934, 4.858, 8.978]], "Si": [[9.624, 0.374, 4.202], [1.423, 2.416, 7.384], [3.92, 9.572, 3.616], [9.922, 5.016, 2.684], [7.946, 6.916, 1.072], [10.249, 9.505, 8.479], [0.643, 7.281, 9.947], [5.675, 0.9, 9.998], [9.61, 1.914, 1.575], [10.018, 5.933, 5.521], [5.993, 2.316, 3.941], [5.447, 7.224, 10.04], [3.469, 3.688, 5.515], [0.102, 0.491, 10.431], [8.877, 3.354, 4.13], [3.338, 6.626, 6.011], [6.678, 10.133, 4.16], [9.417, 1.861, 6.61], [8.126, 4.659, 7.365], [10.907, 10.096, 1.898], [4.174, 9.615, 9.401], [6.457, 1.947, 1.026], [5.284, 5.709, 7.21], [4.985, 9.007, 6.562], [10.868, 7.147, 1.901], [9.789, 8.878, 4.316], [2.073, 8.603, 7.696], [1.422, 5.369, 4.222], [5.047, 6.979, 2.144], [7.545, 10.512, 7.818]]}}, "structure_relaxed_by_dft": {"cubic_cell_side_angstrom": 10.918, "positions_angstrom": {"B": [[6.92, 5.557, 9.452], [3.783, 8.29, 0.949], [2.285, 10.231, 0.47], [0.651, 4.769, 8.855], [1.263, 10.073, 4.687], [6.296, 3.828, 5.466], [2.767, 0.862, 9.449], [3.604, 5.371, 3.651], [7.098, 8.673, 1.874], [5.472, 10.618, 1.859]], "N": [[5.024, 3.109, 5.132], [5.576, 8.72, 9.464], [0.298, 5.643, 9.718], [2.776, 4.252, 3.998], [3.32, 9.325, 0.061], [9.452, 1.911, 4.889], [6.72, 7.264, 2.235], [9.391, 6.206, 1.532], [5.653, 5.902, 8.884], [4.479, 7.041, 0.497], [2.495, 9.82, 4.469], [5.776, 0.416, 0.684], [6.558, 4.708, 6.594], [4.163, 0.444, 9.376], [7.224, 3.354, 4.477], [5.171, 9.412, 4.832], [0.653, 5.385, 5.638], [10.102, 0.573, 2.563], [1.825, 0.295, 10.395], [4.863, 7.251, 6.488], [3.763, 5.039, 6.551], [3.582, 9.358, 7.698], [10.818, 10.202, 4.846], [9.606, 3.344, 2.507], [8.408, 9.954, 4.412], [3.942, 8.267, 2.424], [10.474, 8.611, 2.72], [9.264, 5.013, 4.279], [6.503, 9.798, 2.474], [0.579, 5.786, 2.786]], "O": [[6.028, 2.495, 10.43], [7.067, 6.363, 10.638], [0.048, 1.68, 7.022], [10.406, 10.178, 0.373], [9.782, 7.52, 5.14], [1.622, 10.143, 1.69], [2.262, 1.742, 8.544], [8.036, 1.827, 1.177], [1.949, 7.758, 9.101], [5.754, 2.584, 2.344], [2.385, 2.624, 6.115], [10.335, 8.212, 9.472], [0.982, 3.855, 8.028], [4.331, 10.838, 2.617], [10.505, 1.873, 0.195], [8.692, 9.363, 7.959], [4.693, 5.56, 2.917], [6.901, 0.374, 9.064], [2.101, 7.508, 6.476], [10.332, 0.11, 9.004], [8.083, 8.564, 0.892], [0.637, 9.365, 7.508], [8.861, 3.258, 7.146], [2.95, 6.521, 4.325], [8.343, 0.726, 6.978], [6.335, 9.794, 6.99], [9.118, 5.816, 6.897], [6.446, 0.817, 4.275], [0.848, 7.535, 0.618], [7.915, 4.818, 8.977]], "Si": [[9.613, 0.377, 4.194], [1.42, 2.431, 7.388], [3.905, 9.563, 3.612], [9.92, 5.013, 2.68], [7.945, 6.919, 1.061], [10.223, 9.474, 8.47], [0.637, 7.242, 9.936], [5.661, 0.907, 9.977], [9.602, 1.913, 1.568], [10.006, 5.934, 5.529], [5.988, 2.315, 3.937], [5.426, 7.212, 10.02], [3.462, 3.666, 5.502], [0.099, 0.483, 10.41], [8.873, 3.355, 4.125], [3.33, 6.615, 5.999], [6.664, 10.119, 4.16], [9.408, 1.856, 6.598], [8.115, 4.653, 7.361], [10.903, 10.083, 1.901], [4.17, 9.596, 9.387], [6.444, 1.942, 1.021], [5.274, 5.703, 7.195], [4.968, 9.007, 6.552], [10.869, 7.144, 1.899], [9.781, 8.869, 4.319], [2.063, 8.579, 7.684], [1.429, 5.372, 4.224], [5.043, 6.972, 2.136], [7.532, 10.498, 7.808]]}}, "notes_on_the_results": {"known_limit": "Over the 6 cells of amorphous Si₇₇B₂₃ oxynitride with 50% N, 8 of the 56 B atoms have only two neighbours. The learned potential's fast quench often leaves such atoms, so boron's coordination here, and the properties that depend on it, needn't be a real glass's."}, "run_times": ["melt and quench on the learned potential PET-MAD-S 1.6, 6 runs (98 to 103 atoms): 6,803 to 7,421 s each on 4 vCPUs (AMD EPYC).", "r²SCAN+rVV10 relaxation in VASP, 6 runs (98 to 103 atoms): 209 to 447 s each on 16 vCPUs (AMD EPYC, Intel Xeon).", "r²SCAN response to a field in VASP, 4 runs (98 to 103 atoms): 685 to 1,490 s each on 16 vCPUs (AMD EPYC, Intel Xeon).", "r²SCAN+rVV10 force constants in VASP, 4 runs (98 to 103 atoms): 394 to 706 s each on 16 vCPUs (AMD EPYC, Intel Xeon).", "r²SCAN+rVV10 elastic constants in VASP, 6 runs (98 to 103 atoms): 473 to 1,357 s each on 16 vCPUs (AMD EPYC, Intel Xeon).", "HSE06 levels in VASP, 4 runs (98 to 103 atoms): 75 to 123 s each on 16 vCPUs (AMD EPYC, Intel Xeon).", "r²SCAN optical spectrum in VASP, 4 runs (98 to 103 atoms): 308 to 518 s each on 16 vCPUs (Intel Xeon)."]}